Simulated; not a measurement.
{"material": "A monolayer of GaInS₂Se (S–Ga–Se–In–S from the bottom), of α-In₂Se₃'s type", "series": ["Monolayers of α-In₂Se₃'s type, with X–Ga–Se–In–X from the bottom: the element X changes", "Monolayers of α-In₂Se₃'s type, with S–X–Se–In–S from the bottom: the element X changes", "Monolayers of α-In₂Se₃'s type, with S–Ga–X–In–S from the bottom: the element X changes", "Monolayers of α-In₂Se₃'s type, with S–Ga–Se–X–S from the bottom: the element X changes"], "method": "Plane-wave PAW DFT in VASP, with static nuclei and a dipole correction, for a free-standing layer. It's relaxed in r²SCAN+rVV10 at 600 eV and 9×9 k-points, and everything is relaxed again in each of r²SCAN, PBEsol and LDA. In r²SCAN+rVV10 and r²SCAN, in which some of its forms have small gaps, the energies of its path and forms are instead from single points on those structures, with 18×18 k-points. The search's forms have no such points. The polar form's lattice is relaxed. HSE06 gives single points on the r²SCAN+rVV10 structures, at 350 eV and 9×9 k-points. Levels are generalised Kohn–Sham ones, on the mesh and the lines of symmetry, or for HSE06 on its mesh and at the main method's edges and valleys. Spin–orbit coupling is left out unless it's named, and starts with spin were tried in r²SCAN+rVV10. The layer's type of structure is assumed, and it may never have been made in that form. The polar form is tested by shaking it and relaxing it again without symmetry, in one cell. A reversal is the same in every cell, on the polar form's lattice. Its path is a climbing-image elastic band without symmetry, by way of the lowest of several forms that lie midway between the polarities. Any other of those that lies under that band's top gets a band too, and the lowest top, to within 1%, is the barrier. It's tested for a lower way beside it, by its curvatures or, if it's a midway form, by a shake. HSE06's barrier is only the highest of its energies at the summits and wells of r²SCAN+rVV10's path, and not its own saddle's. Real layers switch by nuclei and moving walls, so the barrier gives no coercive field or Curie temperature. The FFT grids are set by hand, so that compared runs share them, and VASP warns wherever one is under its accurate size.", "definitions": "The cell is hexagonal, with 5 atoms. In the polar form the planes are stacked as AbBcA from the bottom, so that the lower metal is fourfold and the upper one sixfold, and reversal swaps those. The polar shift is the middle anion's height over the metals' mean. A metal counts as sixfold if its second distance to that anion is under 1.38 times its first, unless both metals' are over 1.3 times and they have slid over 0.3 of the lattice constant from the stacking AbCaB. The potential's step is the electrostatic potential in the vacuum above less that below, and so is positive where the dipole points up. An electron's vacuum level is that much higher below than above. The polarisation is the dipole per area, which is ε₀ times the step. The barrier is the top of the path over the polar form, with that form's lattice held.", "known_errors": ["Against measurements, r²SCAN+rVV10's mean absolute error, as a share of their mean, is 0.4% for lattice constants (16 values; 8% in changes between like cases, with 15 of 16 the right way; mark met); 21% for polar displacements in the types of NbOI₂ and CuInP₂S₆ (8 values, mostly too low; 33% in changes between like cases, with 5 of 5 the right way; mark missed); 5% for the metals' pairing in NbOI₂'s type (3 values, mostly too high; 16% in changes between like cases, with 3 of 3 the right way; mark met); and it's right on whether one cell is polar, antipolar or centred for 17 of 17 compounds (mark met). The marks are our own, and were set beforehand. Nearly all those measurements are of bulk crystals, and some at room temperature. They don't include the lattices of SnS, SnSe, GeS or GeSe, on which the methods differ far more.", "Polarisations and barriers weren't checked against measurements. In an early sample of these monolayers, r²SCAN+rVV10's barriers differ from the RPA's by 4.6% (4 cases, mostly above, and 8% at worst). A barrier depends steeply on the lattice. Repeats with other shakes and four times the search found no lower form, and moved the relaxed barriers by up to 0.2 meV a cell in SnS, GeSe and In₂Se₃, and 2.5 meV (0.9%) in CuInP₂S₆.", "In an early sample, Quantum ESPRESSO differs from VASP by 0.1% (2 cases, mostly below, and 0.8% at worst) in the polarisation, and 3.0% (2 cases, and 47% at worst) in the barrier. Each such percentage is the sum of the differences' sizes over the sum of the values'. A later case can differ by more than the sample's worst.", "Band edges and gaps weren't checked against measurements. These methods' gaps, HSE06's included, are usually under a free layer's quasiparticle gap."], "verdict": {"r²SCAN+rVV10": "The polar form is a local minimum.", "r²SCAN": "The polar form is a local minimum.", "PBEsol": "The polar form is a local minimum.", "LDA": "The polar form is a local minimum.", "methods_agree_on_whether_it_has_a_stable_polar_form": "yes", "lower_forms": "Another form, listed below or met on the path of reversal, lies under it by at least 2 meV a cell in r²SCAN+rVV10 and 2 meV a cell in r²SCAN."}, "form_relaxed_from_a_polar_start": {"r²SCAN+rVV10": {"lattice_A": [3.792], "thickness_A": 6.28, "polar_shift_A": 0.274}, "r²SCAN": {"lattice_A": [3.81], "thickness_A": 6.27, "polar_shift_A": 0.275}, "PBEsol": {"lattice_A": [3.785], "thickness_A": 6.29, "polar_shift_A": 0.288}, "LDA": {"lattice_A": [3.751], "thickness_A": 6.25, "polar_shift_A": 0.286}, "r²SCAN+rVV10_bonds_A": ["Ga: 1 Se at 2.31, 3 S at 2.39", "In: 3 S at 2.52, 3 Se at 2.81"], "polarisation_pC_per_m": {"r²SCAN+rVV10": -13.79, "r²SCAN": -13.54, "PBEsol": -12.4, "LDA": -12.71, "HSE06": -14.32}, "potential's_step_V": {"r²SCAN+rVV10": -1.558, "r²SCAN": -1.529, "PBEsol": -1.401, "LDA": -1.435, "HSE06": -1.617}, "gap_eV": {"r²SCAN+rVV10": 0.85, "r²SCAN": 0.827, "PBEsol": 0.421, "PBEsol with spin–orbit coupling": 0.303, "LDA": 0.394, "HSE06": 1.301}, "valence_and_conduction_edges_against_the_vacuum_above_eV": {"r²SCAN+rVV10": [-6.808, -5.958], "r²SCAN": [-6.807, -5.981], "PBEsol": [-6.411, -5.989], "PBEsol with spin–orbit coupling": [-6.285, -5.981], "LDA": [-6.553, -6.159], "HSE06": [-7.11, -5.81]}, "their_places": {"r²SCAN+rVV10": ["0.17 of the way from Γ to M", "Γ"], "PBEsol with spin–orbit coupling": ["Γ", "Γ"], "HSE06": ["0.17 of the way from Γ to M", "Γ"]}}, "reversed_form_on_the_same_lattice": {"energy_meV_per_cell": {"r²SCAN+rVV10": 420.1, "r²SCAN": 428.1, "PBEsol": 310.8, "LDA": 313.0, "HSE06": 380.8}, "potential's_step_V": {"r²SCAN+rVV10": 1.26, "r²SCAN": 1.262, "PBEsol": 1.16, "LDA": 1.178, "HSE06": 1.307}, "r²SCAN+rVV10_bonds_A": ["Ga: 3 S at 2.44, 3 Se at 2.71", "In: 3 S at 2.50, 1 Se at 2.51"], "gap_eV": {"r²SCAN+rVV10": 1.398, "r²SCAN": 1.381, "PBEsol": 1.002, "PBEsol with spin–orbit coupling": 0.927, "LDA": 0.989, "HSE06": 1.82}, "valence_and_conduction_edges_against_the_vacuum_above_eV": {"r²SCAN+rVV10": [-5.57, -4.171], "r²SCAN": [-5.567, -4.187], "PBEsol": [-5.338, -4.336], "PBEsol with spin–orbit coupling": [-5.262, -4.335], "LDA": [-5.474, -4.485], "HSE06": [-5.814, -3.994]}, "their_places": {"r²SCAN+rVV10": ["0.25 of the way from Γ to M", "Γ"], "PBEsol with spin–orbit coupling": ["Γ", "Γ"], "HSE06": ["0.25 of the way from Γ to M", "Γ"]}}, "other_forms'_energies_on_that_lattice_meV_per_cell": {"with sixfold metals and the middle anion centred (AbCaB)": {"r²SCAN+rVV10": 372.3, "r²SCAN": 428.61, "PBEsol": 255.08, "LDA": 239.34, "HSE06": 424.62}, "polar, but stacked as AbBaC": {"r²SCAN+rVV10": -1.47, "r²SCAN": -1.8, "PBEsol": -0.35, "LDA": 0.61}}, "other_forms'_energies_on_their_own_lattices_meV_per_cell": {"with sixfold metals and the middle anion centred (AbCaB)": {"r²SCAN+rVV10": 321.54, "r²SCAN": 375.52, "PBEsol": 205.79, "LDA": 193.04}, "polar, but stacked as AbBaC": {"r²SCAN+rVV10": -1.53, "r²SCAN": -1.86, "PBEsol": -0.44, "LDA": 0.49}, "with the polarity reversed": {"r²SCAN+rVV10": 409.7, "r²SCAN": 418.43, "PBEsol": 300.76, "LDA": 302.28}}, "reversal_with_the_lattice_held": {"barrier_meV_per_cell": {"r²SCAN+rVV10": 427.2, "r²SCAN": 438.63, "PBEsol": 323.1, "LDA": 326.21, "HSE06": 391.86}, "barrier_back_from_the_reversed_form_meV_per_cell": {"r²SCAN+rVV10": 7.1, "r²SCAN": 10.57, "PBEsol": 12.31, "LDA": 13.17}, "methods_agree_that_the_top_is_above_the_polar_form": "yes", "route": {"r²SCAN+rVV10": "Relaxed along its whole length. On part of it both metals are sixfold. Another band has its top at 426.6 meV.", "r²SCAN": "Relaxed along its whole length. On part of it both metals are sixfold. Another band has its top at 438.7 meV.", "PBEsol": "Relaxed along its whole length. On part of it both metals are sixfold. Another band has its top at 323.1 meV.", "LDA": "Relaxed along its whole length. On part of it both metals are sixfold. Another band has its top at 326.2 meV."}, "r²SCAN+rVV10_path": {"distance_over_all_atoms_A": [0.0, 0.34, 0.68, 1.02, 1.36, 1.71, 2.04, 2.3, 2.65, 2.99, 3.34, 3.67, 4.02, 4.38], "energy_meV_per_cell": [0.0, 9.8, 34.3, 68.3, 108.0, 153.7, 207.6, 266.4, 353.9, 408.9, 427.2, 427.2, 423.1, 420.1], "polar_shift_A": [0.27, 0.27, 0.24, 0.19, 0.13, 0.06, -0.01, -0.07, -0.17, -0.28, -0.36, -0.41, -0.44, -0.45], "potential's_step_V": [-1.56, -1.55, -1.48, -1.36, -1.21, -0.99, -0.72, -0.45, 0.07, 0.6, 0.96, 1.14, 1.23, 1.26], "bonds_at_the_top_A": ["Ga: 1 S at 2.40, 1 S at 2.45, 1 S at 2.46, 1 Se at 2.63, 1 Se at 2.70, 1 Se at 2.88", "In: 1 S at 2.48, 1 S at 2.50, 1 S at 2.51, 1 Se at 2.51"], "largest_force_left_at_the_top_eV_per_A": 0.018}}, "other_forms_in_larger_cells": {"search": "The learned potential PET-MAD relaxed 96 shaken starts in cells of 1×1, 2×1, 1×2, 3×1 and 2×2, on the polar form's lattice. r²SCAN+rVV10 then roughly relaxed its lowest other forms, which can lead back to one that is listed above.", "r²SCAN+rVV10": [{"cell": "1×1", "energy_over_the_polar_form_meV_per_cell": -2.0, "space_group_within_0.1_A": "P3m1", "size_of_its_step_V": 1.53, "thickness_A": 6.28}, {"cell": "2×2", "energy_over_the_polar_form_meV_per_cell": 81.0, "space_group_within_0.1_A": "Cm", "size_of_its_step_V": 0.14, "thickness_A": 6.87}]}, "r²SCAN+rVV10_structure_relaxed_from_a_polar_start": {"cell_A": [[3.2843, -1.8962, 0.0], [3.2843, 1.8962, 0.0], [0.0, 0.0, 21.0]], "fractional_positions": {"S": "0.0000 0.0000 0.3505; 0.0000 0.0000 0.6495", "Ga": "0.3333 0.3333 0.3960", "Se": "0.3333 0.3333 0.5062", "In": "0.6667 0.6667 0.5903"}}, "run_times": ["r²SCAN+rVV10 relaxation in VASP, 9 runs (5 atoms): 153 to 1,418 s each on 8 vCPUs (AMD EPYC, Intel Xeon).", "r²SCAN+rVV10 single point and bands in VASP, 2 runs (5 atoms): 156 to 200 s each on 16 vCPUs (AMD EPYC).", "r²SCAN+rVV10 relaxation in VASP, 15 runs (5 atoms): 130 to 1,884 s each on 16 vCPUs (AMD EPYC, Intel Xeon).", "r²SCAN+rVV10 elastic band in VASP, 5 runs (5 atoms): 1,670 to 2,239 s each on 32 vCPUs (AMD EPYC, Intel Xeon).", "r²SCAN+rVV10 single points in VASP, 9 runs (5 to 20 atoms): 96 to 377 s each on 16 vCPUs (AMD EPYC, Intel Xeon).", "r²SCAN+rVV10 single points in VASP, 21 runs (5 atoms): 117 to 291 s each on 32 vCPUs (AMD EPYC, Intel Xeon).", "r²SCAN relaxation in VASP, 8 runs (5 atoms): 97 to 469 s each on 8 vCPUs (AMD EPYC, Intel Xeon).", "r²SCAN single point and bands in VASP, 2 runs (5 atoms): 99 to 113 s each on 16 vCPUs (AMD EPYC).", "r²SCAN relaxation in VASP, 14 runs (5 atoms): 254 to 1,885 s each on 16 vCPUs (AMD EPYC, Intel Xeon).", "r²SCAN elastic band in VASP, 4 runs (5 atoms): 1,423 to 1,924 s each on 32 vCPUs (AMD EPYC).", "r²SCAN single points in VASP, 8 runs (5 atoms): 76 to 130 s each on 16 vCPUs (AMD EPYC, Intel Xeon).", "r²SCAN single points in VASP, 21 runs (5 atoms): 96 to 317 s each on 32 vCPUs (AMD EPYC, Intel Xeon).", "PBEsol relaxation in VASP, 19 runs (5 atoms): 45 to 1,574 s each on 8 vCPUs (AMD EPYC, Intel Xeon).", "PBEsol single point and bands in VASP, 2 runs (5 atoms): 75 to 123 s each on 8 vCPUs (AMD EPYC).", "PBEsol single point and bands with spin–orbit coupling in VASP, 2 runs (5 atoms): 265 to 328 s each on 16 vCPUs (AMD EPYC).", "PBEsol elastic band in VASP, 3 runs (5 atoms): 1,290 to 1,872 s each on 32 vCPUs (AMD EPYC).", "LDA relaxation in VASP, 20 runs (5 atoms): 40 to 1,806 s each on 8 vCPUs (AMD EPYC, Intel Xeon).", "LDA single point and bands in VASP, 2 runs (5 atoms): 64 to 104 s each on 8 vCPUs (AMD EPYC, Intel Xeon).", "LDA elastic band in VASP, 3 runs (5 atoms): 425 to 1,923 s each on 32 vCPUs (AMD EPYC, Intel Xeon).", "HSE06 single point in VASP, 4 runs (5 atoms): 614 to 1,661 s each on 32 vCPUs (AMD EPYC).", "r²SCAN+rVV10 single points with spin in VASP (5 atoms): 896 s on 16 vCPUs (AMD EPYC).", "r²SCAN+rVV10 single points with spin in VASP (5 atoms): 378 s on 8 vCPUs (AMD EPYC).", "a search for other forms with the learned potential PET-MAD (20 atoms): 134 s on 16 vCPUs (Intel Xeon).", "r²SCAN+rVV10 single points in VASP (5 atoms): 91 s on 8 vCPUs (AMD EPYC).", "r²SCAN+rVV10 relaxation in VASP (20 atoms): 1,954 s on 32 vCPUs (Intel Xeon)."]}